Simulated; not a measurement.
{"formula": "BaV(PO4)2", "space_group": "C2/m", "property": "electric field gradients and quadrupole couplings", "method": {"name": "r²SCAN+U (U = 1 eV on V)", "program": "dft", "known_error": "In our tests on 74 crystals, none a known magnet or with a U, 83 quadrupole couplings lay typically 10% from the measured ones, but small ones can be far off, and in four salts with nearly degenerate d orbitals Fe's Mössbauer splittings were mostly 1.6 to 3 times too large."}, "notes": ["The gradients are for atoms at rest. Vzz is the tensor's principal value of largest size. A coupling is the size of eQVzz/h, for the isotope's tabulated quadrupole moment Q (Stone, IAEA, INDC(NDS)-0833, 2021). A site's number counts its element's sites in the structure's order.", "The gradients are those of the magnetic state, whose order, uneven filling of the orbitals or slight distortion can give a site a gradient or an asymmetry that the structure's symmetry forbids. Where it makes a site's atoms differ, the largest is given. An NQR line leaves out the hyperfine field of that order, which would split it.", "The remaining notes are on the crystal's structure and ground state.", "r²SCAN+U can choose the wrong magnetic order, or give one to a crystal that really has none.", "A U can give moments to a compound with one d electron that really has none, as it does the metal SrVO₃, and VO₂, whose ions really pair."], "caution": "Some of these results are doubtful; see the notes after them.", "values": {"sites": {"Ba": {"Vzz_1e21_V_per_m2": -11.5, "asymmetry": 0.13, "isotope": "137Ba", "quadrupole_coupling_size_MHz": 65.7, "highest_NQR_line_MHz": 32.9}, "V": {"Vzz_1e21_V_per_m2": 6.05, "asymmetry": 1.0, "isotope": "51V", "quadrupole_coupling_size_MHz": 7.6, "highest_NQR_line_MHz": 1.45}, "P": {"Vzz_1e21_V_per_m2": -2.6, "asymmetry": 0.72}, "O1": {"Vzz_1e21_V_per_m2": 9.26, "asymmetry": 0.01, "isotope": "17O", "quadrupole_coupling_size_MHz": 5.73, "highest_NQR_line_MHz": 1.72}, "O2": {"Vzz_1e21_V_per_m2": 7.66, "asymmetry": 0.06, "isotope": "17O", "quadrupole_coupling_size_MHz": 4.74, "highest_NQR_line_MHz": 1.42}, "O3": {"Vzz_1e21_V_per_m2": 9.28, "asymmetry": 0.25, "isotope": "17O", "quadrupole_coupling_size_MHz": 5.74, "highest_NQR_line_MHz": 1.7}}}, "structure": {"cell": {"a": 8.104, "b": 5.202, "c": 7.749, "beta": 95.49}, "sites": [["Ba", "2a", 0, 0, 0], ["V", "2c", 0, 0, 0.5], ["P", "4i", 0.3699, 0, 0.7046], ["O", "4i", 0.2246, 0, 0.5596], ["O", "4i", 0.3151, 0, 0.8858], ["O", "8j", 0.0254, 0.257, 0.3192]], "relaxed_in": "r²SCAN+U (U = 1 eV on V)", "starting_structure": "a calculated one, made by putting other elements into a structure from the Materials Project or the Crystallography Open Database and relaxing it with the learned potential PET-OMat"}, "ground_state": {"method": "r²SCAN+U", "program": "dft", "energy_above_hull_meV_per_atom": 0, "magnetic_order": "antiferromagnetic"}, "notes_on_the_results": {"notes": ["By Löwdin's projections, V's d orbitals hold 3.05 electrons, and dxy + dx²−y² − (dxz + dyz)/2 − dz² is +0.54, with z along the axis of Vzz. These counts move charge from anions to cations, so they compare only between sites with like neighbours, and to about 0.03 electron. A positive imbalance makes Vzz more positive, but uneven p orbitals, which aren't counted, often outweigh it.", "Where the asymmetry is near 1, Vzz's sign and axis say little.", "The remaining notes are on the crystal's structure and ground state.", "The electrons with a U may settle in several states, and this is the lowest that a search found in this cell."]}, "run_times": {"this_property": ["r²SCAN+U single point with electric field gradients (24 atoms, 128 k-points, spin-polarised): 32 s on 16 vCPUs (AMD EPYC).", "r²SCAN+U single point (24 atoms, 128 k-points, spin-polarised): 37 s on 16 vCPUs (AMD EPYC).", "Together these used 18 vCPU-minutes."]}}